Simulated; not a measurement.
{"material": "Sr(001) on Ti-ended Ti₂AlC(0001) (211 MAX structure)", "family": "metal films on conducting carbides and nitrides", "design": {"metal": "Sr(001)", "substrate": "Ti2AlC(0001):Ti"}, "interface": "Sr(001) on Ti-ended Ti₂AlC(0001) (211 MAX structure)", "metal_structure": "fcc", "model": "A clean film on a clean face, at 0 K. It is strained to a common cell with at least six of its atoms to a layer, and never to a smaller one or a multiple of that, even where the two lattices match, so it usually meets the face at many different sites. The work of adhesion is the work to part them, or twice the metal's surface energy if that is less. The contact angle follows from it by the Young–Dupré equation.", "method": "r²SCAN+rVV10 with PAW at 450 eV, in the DFT code. The learned potential PET-MAD searched for the face's reconstruction and the film's placing, and DFT relaxed the lowest that it found, with the ceramic's lower half held and the film's outer layers rigid. There is no dipole correction. Each material's crystal and surface energy, and an insulator's band edges, were calculated once beforehand, and aren't among this design's timed runs.", "check_against_measurements": {"summary": "The work of adhesion was compared with published wetting, mostly read at second hand (Samsonov 1980, Xiao 1996, Nicholas 1998, Frage 2002, and others). Nearly all is of liquid drops, whose works were divided by 0.78, the median ratio of the liquids' measured tensions to the calculated surface energies. Only six pairs on these crystals were scored, too few for a verdict. Changes between Ag, Cu, Co and Ni on TiN were 0.89 J/m² off, against 1.68 for predicting none. The one change of substrate was 2.7 J/m² off, against a single doubtful angle for Co on ZrN, so the least change is supported only for a change of metal. On TiN and TiC, Ag, Cu, Co and Sn came out 0.5 to 1.2 J/m² too high. Pairs that reacted in the laboratory or were disputed were left out, though some are allowed here, such as Co on TiC. The angle was not scored, and the height is unchecked. Those six are all on the rock salt structure. Two that were found later, Cu on Mo₂C and Ag on Ti₂SnC, were missed by 0.1 and 0.2 J/m². The second was calculated to wet fully, so its value is just twice silver's surface energy. The other structures are unchecked, as are films of Sb, Bi and compounds.", "properties": {"work of adhesion": {"bar": "missed, with an error in a change of 1.30 J/m² where at most 0.45 was allowed, on 4 independent changes where 8 were needed", "least_change_taken_as_resolved": "1.5 J/m²"}}}, "warnings": ["This face's ending names its highest atoms, or an ionic crystal's highest cation, which needn't make up its whole outer plane."], "work_of_adhesion_J_per_m2": 0.84, "work_to_part_J_per_m2": 1.68, "work_to_part_before_sides_relax_J_per_m2": 1.71, "work_to_part_by_PET_MAD_J_per_m2": 1.53, "given_back_as_sides_relax_J_per_m2": {"film": 0.02, "ceramic": 0.01}, "contact_angle_degrees": 0, "metal_surface_energy_J_per_m2": 0.42, "ceramic_surface_energy_mean_of_both_faces_J_per_m2": 2.33, "first_layer_above_highest_ceramic_atom_angstrom": 3.0, "first_layer_to_nearest_ceramic_atom": {"Sr–Al": {"least_angstrom": 7.6, "mean_angstrom": 7.68, "film_atoms": 6, "film_atoms_near_the_least": 6, "near_means_within_angstrom": 0.35}, "Sr–Ti": {"least_angstrom": 3.14, "mean_angstrom": 3.28, "film_atoms": 6, "film_atoms_near_the_least": 6, "near_means_within_angstrom": 0.35}, "Sr–C": {"least_angstrom": 4.19, "mean_angstrom": 4.28, "film_atoms": 6, "film_atoms_near_the_least": 6, "near_means_within_angstrom": 0.35}}, "in_the_top_angstrom_of_a_cell_of_the_bare_face": "1 Ti", "area_angstrom2": 112.7, "film_principal_strains": [0.0537, -0.0307], "angle_as_laid_between_film_shortest_in_plane_bond_and_face_shortest_repeat_degrees": 12.2, "k_mesh": [4, 2, 1], "crystals": ["Ti₂AlC is indexed in P63/mmc, with a = 3.049 Å, c = 13.687 Å, as DFT relaxed it. It started from the Materials Project's entry mp-12990, which PET-MAD relaxed first."], "structure_relaxed_by_PET_MAD": {"cell_angstrom": [[-3.049, -5.282, 0.0], [16.772, -7.923, 0.0], [0.0, 0.0, 34.745]], "elements": ["Al", "Al", "Al", "Al", "Al", "Al", "Al", "Al", "Al", "Al", "Al", "Al", "Al", "Al", "Ti", "Ti", "Ti", "Ti", "Ti", "Ti", "Ti", "Ti", "Ti", "Ti", "Ti", "Ti", "Ti", "Ti", "C", "C", "C", "C", "C", "C", "C", "C", "C", "C", "C", "C", "C", "C", "Ti", "Ti", "Ti", "Ti", "Ti", "Ti", "Ti", "Ti", "Ti", "Ti", "Ti", "Ti", "Ti", "Ti", "Al", "Al", "Al", "Al", "Al", "Al", "Al", "Al", "Al", "Al", "Al", "Al", "Al", "Al", "Ti", "Ti", "Ti", "Ti", "Ti", "Ti", "Ti", "Ti", "Ti", "Ti", "Ti", "Ti", "Ti", "Ti", "C", "C", "C", "C", "C", "C", "C", "C", "C", "C", "C", "C", "C", "C", "Ti", "Ti", "Ti", "Ti", "Ti", "Ti", "Ti", "Ti", "Ti", "Ti", "Ti", "Ti", "Ti", "Ti", "Sr", "Sr", "Sr", "Sr", "Sr", "Sr", "Sr", "Sr", "Sr", "Sr", "Sr", "Sr", "Sr", "Sr", "Sr", "Sr", "Sr", "Sr", "Sr", "Sr", "Sr", "Sr", "Sr", "Sr"], "positions_angstrom": [[9.148, -8.803, 5.5], [6.098, -8.803, 5.5], [10.673, -6.162, 5.5], [7.623, -6.162, 5.5], [4.574, -6.162, 5.5], [1.524, -6.162, 5.5], [6.098, -3.521, 5.5], [3.049, -3.521, 5.5], [-0.0, -3.521, 5.5], [13.722, -11.444, 5.5], [1.524, -0.88, 5.5], [15.247, -8.803, 5.5], [12.197, -8.803, 5.5], [10.673, -11.444, 5.5], [10.672, -9.683, 7.73], [7.623, -9.683, 7.73], [12.197, -7.042, 7.73], [9.148, -7.042, 7.73], [6.098, -7.042, 7.73], [3.049, -7.042, 7.73], [7.623, -4.402, 7.73], [4.574, -4.402, 7.73], [1.524, -4.402, 7.73], [-1.525, -4.402, 7.73], [3.049, -1.761, 7.73], [-0.001, -1.761, 7.73], [13.722, -9.683, 7.73], [12.197, -12.324, 7.73], [12.197, -10.564, 8.892], [9.148, -10.564, 8.892], [13.722, -7.923, 8.892], [10.673, -7.923, 8.892], [7.623, -7.923, 8.892], [4.574, -7.923, 8.892], [9.148, -5.282, 8.892], [6.098, -5.282, 8.892], [3.049, -5.282, 8.892], [-0.0, -5.282, 8.892], [4.574, -2.641, 8.892], [1.524, -2.641, 8.892], [15.247, -10.564, 8.892], [16.771, -7.923, 8.892], [9.148, -8.803, 10.03], [6.099, -8.803, 10.03], [10.673, -6.162, 10.03], [7.624, -6.162, 10.03], [4.574, -6.162, 10.03], [1.525, -6.162, 10.03], [6.099, -3.521, 10.03], [3.049, -3.521, 10.03], [0.0, -3.521, 10.03], [13.722, -11.444, 10.03], [1.525, -0.88, 10.03], [15.247, -8.803, 10.03], [12.198, -8.803, 10.03], [10.673, -11.444, 10.03], [10.671, -9.688, 12.294], [7.611, -9.678, 12.305], [12.194, -7.04, 12.301], [9.141, -7.038, 12.301], [6.095, -7.039, 12.315], [3.053, -7.041, 12.316], [7.621, -4.397, 12.316], [4.575, -4.401, 12.318], [1.532, -4.399, 12.314], [-1.518, -4.406, 12.3], [3.052, -1.765, 12.314], [0.0, -1.759, 12.309], [13.727, -9.682, 12.297], [12.194, -12.329, 12.301], [9.139, -8.816, 14.558], [6.097, -8.807, 14.601], [10.665, -6.156, 14.576], [7.631, -6.163, 14.588], [4.577, -6.167, 14.606], [1.533, -6.167, 14.592], [6.105, -3.519, 14.605], [3.054, -3.526, 14.604], [0.011, -3.517, 14.582], [13.724, -11.455, 14.556], [1.522, -0.894, 14.583], [15.241, -8.803, 14.587], [12.211, -8.804, 14.558], [10.665, -11.466, 14.568], [12.206, -10.584, 15.683], [9.133, -10.585, 15.705], [13.72, -7.931, 15.732], [10.683, -7.922, 15.678], [7.631, -7.937, 15.723], [4.579, -7.925, 15.745], [9.154, -5.286, 15.732], [6.116, -5.285, 15.737], [3.049, -5.283, 15.746], [0.007, -5.287, 15.707], [4.571, -2.643, 15.741], [1.527, -2.645, 15.748], [15.247, -10.55, 15.708], [16.755, -7.937, 15.718], [10.677, -9.693, 16.76], [7.637, -9.691, 16.932], [12.19, -7.053, 16.923], [9.174, -7.085, 16.848], [6.128, -7.042, 16.897], [3.032, -7.039, 16.911], [7.642, -4.402, 16.914], [4.592, -4.419, 16.902], [1.507, -4.4, 16.914], [-1.544, -4.389, 16.788], [3.036, -1.743, 16.898], [-0.007, -1.762, 16.947], [13.704, -9.705, 16.879], [12.189, -12.317, 16.907], [8.929, -6.053, 19.923], [4.594, -7.477, 19.937], [14.612, -8.69, 19.964], [10.256, -9.97, 19.808], [20.087, -11.383, 19.897], [15.829, -12.692, 19.824], [7.432, -8.715, 23.153], [6.134, -4.772, 23.156], [13.037, -11.354, 23.152], [11.748, -7.386, 23.14], [18.592, -14.008, 23.155], [17.351, -10.044, 23.157], [8.954, -6.08, 26.212], [4.634, -7.4, 26.212], [14.545, -8.721, 26.212], [10.225, -10.041, 26.212], [20.135, -11.361, 26.212], [15.815, -12.682, 26.212], [7.429, -8.721, 29.245], [6.159, -4.759, 29.245], [13.02, -11.362, 29.245], [11.749, -7.4, 29.245], [18.611, -14.002, 29.245], [17.34, -10.041, 29.245]]}, "structure_relaxed_by_DFT": {"cell_angstrom": [[-3.049, -5.282, 0.0], [16.772, -7.923, 0.0], [0.0, 0.0, 34.745]], "elements": ["Al", "Al", "Al", "Al", "Al", "Al", "Al", "Al", "Al", "Al", "Al", "Al", "Al", "Al", "Ti", "Ti", "Ti", "Ti", "Ti", "Ti", "Ti", "Ti", "Ti", "Ti", "Ti", "Ti", "Ti", "Ti", "C", "C", "C", "C", "C", "C", "C", "C", "C", "C", "C", "C", "C", "C", "Ti", "Ti", "Ti", "Ti", "Ti", "Ti", "Ti", "Ti", "Ti", "Ti", "Ti", "Ti", "Ti", "Ti", "Al", "Al", "Al", "Al", "Al", "Al", "Al", "Al", "Al", "Al", "Al", "Al", "Al", "Al", "Ti", "Ti", "Ti", "Ti", "Ti", "Ti", "Ti", "Ti", "Ti", "Ti", "Ti", "Ti", "Ti", "Ti", "C", "C", "C", "C", "C", "C", "C", "C", "C", "C", "C", "C", "C", "C", "Ti", "Ti", "Ti", "Ti", "Ti", "Ti", "Ti", "Ti", "Ti", "Ti", "Ti", "Ti", "Ti", "Ti", "Sr", "Sr", "Sr", "Sr", "Sr", "Sr", "Sr", "Sr", "Sr", "Sr", "Sr", "Sr", "Sr", "Sr", "Sr", "Sr", "Sr", "Sr", "Sr", "Sr", "Sr", "Sr", "Sr", "Sr"], "positions_angstrom": [[9.148, -8.803, 5.5], [6.098, -8.803, 5.5], [10.673, -6.162, 5.5], [7.623, -6.162, 5.5], [4.574, -6.162, 5.5], [1.524, -6.162, 5.5], [6.098, -3.521, 5.5], [3.049, -3.521, 5.5], [-0.0, -3.521, 5.5], [13.722, -11.444, 5.5], [1.524, -0.88, 5.5], [15.247, -8.803, 5.5], [12.197, -8.803, 5.5], [10.673, -11.444, 5.5], [10.672, -9.683, 7.73], [7.623, -9.683, 7.73], [12.197, -7.042, 7.73], [9.148, -7.042, 7.73], [6.098, -7.042, 7.73], [3.049, -7.042, 7.73], [7.623, -4.402, 7.73], [4.574, -4.402, 7.73], [1.524, -4.402, 7.73], [-1.525, -4.402, 7.73], [3.049, -1.761, 7.73], [-0.001, -1.761, 7.73], [13.722, -9.683, 7.73], [12.197, -12.324, 7.73], [12.197, -10.564, 8.892], [9.148, -10.564, 8.892], [13.722, -7.923, 8.892], [10.673, -7.923, 8.892], [7.623, -7.923, 8.892], [4.574, -7.923, 8.892], [9.148, -5.282, 8.892], [6.098, -5.282, 8.892], [3.049, -5.282, 8.892], [-0.0, -5.282, 8.892], [4.574, -2.641, 8.892], [1.524, -2.641, 8.892], [15.247, -10.564, 8.892], [16.771, -7.923, 8.892], [9.148, -8.803, 10.03], [6.099, -8.803, 10.03], [10.673, -6.162, 10.03], [7.624, -6.162, 10.03], [4.574, -6.162, 10.03], [1.525, -6.162, 10.03], [6.099, -3.521, 10.03], [3.049, -3.521, 10.03], [0.0, -3.521, 10.03], [13.722, -11.444, 10.03], [1.525, -0.88, 10.03], [15.247, -8.803, 10.03], [12.198, -8.803, 10.03], [10.673, -11.444, 10.03], [10.671, -9.683, 12.308], [7.618, -9.679, 12.311], [12.192, -7.039, 12.308], [9.145, -7.041, 12.312], [6.098, -7.042, 12.315], [3.049, -7.043, 12.315], [7.619, -4.402, 12.316], [4.573, -4.401, 12.317], [1.528, -4.401, 12.314], [-1.521, -4.406, 12.31], [3.048, -1.764, 12.315], [0.0, -1.76, 12.311], [13.723, -9.682, 12.307], [12.193, -12.323, 12.307], [9.142, -8.808, 14.573], [6.096, -8.805, 14.592], [10.678, -6.154, 14.582], [7.624, -6.162, 14.584], [4.574, -6.165, 14.588], [1.525, -6.162, 14.591], [6.1, -3.519, 14.592], [3.048, -3.521, 14.59], [0.01, -3.517, 14.581], [13.721, -11.449, 14.569], [1.522, -0.888, 14.585], [15.251, -8.798, 14.575], [12.205, -8.796, 14.569], [10.667, -11.451, 14.574], [12.203, -10.569, 15.731], [9.143, -10.566, 15.748], [13.72, -7.919, 15.742], [10.684, -7.917, 15.732], [7.623, -7.93, 15.754], [4.574, -7.922, 15.757], [9.15, -5.28, 15.75], [6.102, -5.283, 15.759], [3.048, -5.28, 15.754], [0.004, -5.281, 15.744], [4.573, -2.642, 15.757], [1.519, -2.64, 15.766], [15.253, -10.557, 15.727], [16.765, -7.928, 15.749], [10.68, -9.681, 16.815], [7.625, -9.686, 16.9], [12.203, -7.038, 16.899], [9.162, -7.058, 16.836], [6.108, -7.043, 16.875], [3.045, -7.035, 16.876], [7.627, -4.403, 16.882], [4.577, -4.413, 16.875], [1.525, -4.398, 16.889], [-1.532, -4.39, 16.824], [3.042, -1.757, 16.872], [-0.014, -1.758, 16.906], [13.729, -9.687, 16.84], [12.186, -12.321, 16.873], [8.9, -6.063, 19.895], [4.574, -7.405, 19.918], [14.58, -8.737, 19.882], [10.155, -10.077, 19.885], [20.182, -11.393, 19.924], [15.884, -12.706, 19.91], [7.413, -8.733, 23.074], [6.154, -4.77, 23.091], [13.023, -11.373, 23.053], [11.736, -7.412, 23.068], [18.606, -14.012, 23.088], [17.356, -10.052, 23.085], [8.952, -6.089, 26.088], [4.632, -7.409, 26.088], [14.543, -8.73, 26.088], [10.223, -10.05, 26.088], [20.134, -11.37, 26.088], [15.814, -12.691, 26.088], [7.428, -8.73, 29.121], [6.157, -4.768, 29.121], [13.018, -11.371, 29.121], [11.748, -7.409, 29.121], [18.609, -14.011, 29.121], [17.338, -10.05, 29.121]]}, "work_of_adhesion_is_capped": "The calculated work to part is larger than the metal's own work of cohesion, so the work of adhesion is the latter. The work to part is the interface's, and a margin of under about 0.1 J/m² doesn't settle which would break first.", "run_times": ["search of a film's placings with PET-MAD (136 atoms): 78 s on 16 vCPUs (AMD EPYC).", "r²SCAN+rVV10 relaxation of a slab, 5 runs (24 to 136 atoms): 53 to 614 s each on 16 vCPUs (AMD EPYC, Intel Xeon)."]}